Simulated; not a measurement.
{"formula": "BaY2NiO5", "space_group": "Immm", "property": "band gap", "method": {"name": "HSE06, without phonons or spin–orbit coupling", "program": "dft", "known_error": "In our tests on 44 magnetic insulators of 3d metals, HSE06 missed the measured gap, mostly an edge of absorption, by 0.7 eV on average, and was usually too wide."}, "notes": ["Whether the gap is direct is judged in the zone of the magnetic cell, which is twice as large as the crystal's primitive cell and folds its bands.", "Excitations within a partly filled d shell can absorb light far below this gap.", "The remaining notes are on the crystal's structure and ground state.", "A real form can lie above another if it is made at high pressure or temperature. DFT can also misrank two forms, as r²SCAN puts rutile above anatase, and hcp Co above bcc.", "r²SCAN+U can choose the wrong magnetic order, or give one to a crystal that really has none."], "caution": "The crystal's structure or ground state is in some doubt; see the notes after the results.", "structure": {"cell": {"a": 3.772, "b": 5.761, "c": 11.347}, "sites": [["Ba", "2a", 0, 0, 0], ["Y", "4j", 0.5, 0, 0.297], ["Ni", "2c", 0.5, 0.5, 0], ["O", "2d", 0.5, 0, 0.5], ["O", "8l", 0, 0.2404, 0.3507]], "relaxed_in": "r²SCAN+U (U = 2.4 eV on Ni)", "starting_structure": "a measured one from the Crystallography Open Database"}, "values": {"band_gap_eV": 3.66, "gap_type": "indirect", "least_direct_gap_eV": 3.87, "sizes_of_the_largest_moments_within_atomic_spheres_μB": {"Ni": 1.63}}, "measured": ["Measured: band gap 2.3 eV (photoemission and inverse photoemission)."], "ground_state": {"method": "r²SCAN+U", "program": "dft", "energy_above_hull_meV_per_atom": 9, "band_gap_eV": 2.72, "magnetic_order": "antiferromagnetic"}, "notes_on_the_results": {"notes": ["The remaining notes are on the crystal's structure and ground state.", "The crystal lies 9 meV per atom above another structure of this formula, one built by analogy with a form of BaY₂CoO₅, in space group Pnma."]}, "run_times": {"this_property": ["HSE06 single point with band energies (18 atoms, 30 k-points, bands at 2 k-points, spin-polarised): 5.5 min on 16 vCPUs (AMD EPYC)."]}}